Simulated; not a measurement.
{"formula": "La4Ir", "space_group": "Cmce", "property": "relaxed structure and formation energy", "method": {"name": "r²SCAN", "program": "our DFT code", "known_error": "On alloys and other crystals with few anions or none in our tests, it missed measured formation enthalpies by 0.05 eV per atom and volumes by 1.5% on average. Its competing phases and elements may have used any of our builds. Put on one zero, their energies agreed within 0.13 meV per atom in nine of ten, but about one magnetic run in fifty ended in another state."}, "notes": ["A learned potential took the relaxation's first steps, and DFT finished it. No distortion of lower symmetry was looked for, except any that an order of spins or orbitals brings, so the crystal may be unstable against one.", "The values with spin–orbit coupling rest on a further run, with no atom moved and the spins started along c. All the others leave it out. In our tests on six compounds, our DFT code and VASP differed by 0.01 eV per atom on average in the coupling's effect on the formation energy.", "The hull is built from a list of measured and predicted phases of these elements, in the same method. Most of those were relaxed by a learned potential and then loosely by DFT, which in a few left the potential's cell as it was.", "In our tests the cohesive energies of 22 transition metals missed by 0.4 eV per atom on average, and a compound carries its elements' errors in proportion.", "The states at the Fermi level are averaged over about 0.1 eV.", "A label such as La1 counts that element's sites, in the structure's order.", "The formation energy is relative to double hcp La and fcc Ir.", "Our list of phases has no other structure of this formula, so none was compared.", "r²SCAN can give a metal moments that are too large, or that the real one lacks, and can choose the wrong order."], "caution": "Some of these results are doubtful; see the notes after them.", "values": {"formation_energy_eV_per_atom": -0.373, "energy_above_hull_meV_per_atom": 55, "cohesive_energy_eV_per_atom": 4.94, "band_gap_eV": 0.0, "states_at_fermi_level_per_eV_per_atom": 0.99, "unenhanced_sommerfeld_coefficient_mJ_per_K2_per_mol_of_atoms": 2.33, "density_g_per_cm3": 6.89, "volume_Å3_per_atom": 36.07, "magnetic_order": "ferromagnetic", "kind_of_order_is_decided_in_this_method": false, "net_moment_μB_per_formula_unit": 0.69, "formation_energy_with_spin_orbit_eV_per_atom": -0.359, "band_gap_with_spin_orbit_eV": 0.0, "states_at_fermi_level_with_spin_orbit_per_eV_per_atom": 0.96, "dimensions_of_bonding": 3, "is_polar": false, "nearest_neighbours_Å": {"La–Ir": 2.87}, "neighbours": {"La1": "2 Ir at 2.87 Å (131° apart) and 12 La at 3.81 to 4.09 Å", "La2": "1 Ir at 2.88 Å and 12 La at 3.81 to 4.09 Å", "Ir": "6 La (4 at 2.87 and 2 at 2.88 Å) [octahedron]"}, "energy_above_that_mixture_meV_per_atom": 55}, "structure": {"cell": {"a": 8.062, "b": 13.48, "c": 6.639}, "sites": [["La", "8e", 0.25, 0.0887, 0.25], ["La", "8f", 0, 0.1711, 0.74], ["Ir", "4a", 0, 0, 0]], "relaxed_in": "r²SCAN", "before_relaxation": {"source": "a calculated one from the Alexandria database", "space_group": "Cmce", "cell": {"a": 8.049, "b": 13.4, "c": 6.61}, "sites": [["La", "8e", 0.25, 0.0904, 0.25], ["La", "8f", 0, 0.1705, 0.7375], ["Ir", "4a", 0, 0, 0]]}}, "notes_on_the_results": {"notes": ["A rougher run with slight opposed spins ended close enough in energy to parallel spins that those may not be the lowest, so the kind of order isn't decided."]}, "run_times": {"relaxation_and_ground_state": ["The learned potential PET-MAD, first guess at the structure, which DFT may not use (10 atoms): 9 s on 4 vCPUs (AMD EPYC).", "Our DFT code, r²SCAN single point, 7 runs (10 atoms): from 26 s (90 k-points, light settings) to 71 s (96 k-points, spin-polarised, light settings) on 4 vCPUs (Intel Xeon), summing to 6.6 min.", "Our DFT code, r²SCAN single point, 2 runs (spin-polarised, light settings): 30 s (20 atoms, 48 k-points) and 39 s (10 atoms, 90 k-points) on 16 vCPUs (Intel Xeon).", "Our DFT code, r²SCAN relaxation, 3 runs (10 atoms): from 22 s (240 k-points, 5 steps) to 68 s (120 k-points, spin-polarised, 7 steps) on 16 vCPUs, summing to 2.0 min.", "Our DFT code, r²SCAN single point with band energies (10 atoms, 240 k-points, bands at 124 k-points, spin-polarised): 1.7 min on 16 vCPUs (Intel Xeon).", "Our DFT code, r²SCAN single point with density of states (10 atoms, 75 k-points, 600-point k-mesh for the density of states, spin-polarised): 41 s on 16 vCPUs (Intel Xeon).", "Our DFT code, r²SCAN+SOC single point with density of states (10 atoms, 75 k-points, 600-point k-mesh for the density of states): 2.0 min on 16 vCPUs (Intel Xeon).", "Together these used 2.5 vCPU-hours."]}}